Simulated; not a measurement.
{"material": "amorphous Nb₀.₇Er₀.₃O₂.₂ on 4H-SiC", "family": "amorphous insulators on GaN and silicon carbide", "design": {"channel": "4H-SiC", "host": "Nb", "guest": "Er", "share": 0.3, "nitrogen": 0}, "what": "band alignment of amorphous Nb₀.₇Er₀.₃O₂.₂ on 4H-SiC(0001)", "method": "The line-up is the mean of 10 stacks in r²SCAN, and the insulator's edges are the median of 6 vibrating cells in dielectric-dependent PBE0. All were quenched with the learned potential PET-MAD. The channel's edges are HSE06's, with spin–orbit coupling. The code is our DFT code, but for the channel's lattice and spin–orbit shift and the permittivity, which are VASP's. The interfaces are abrupt, with no interlayer. A stack has a gap if r²SCAN gives it over 0.3 eV at its one k-point. The others are averaged in, and the barriers are unsound if they are the majority. The optical permittivity is from r²SCAN in VASP.", "check_against_measurements": {"summary": "Barriers for holes were compared with 18 photoemission values from three groups, mostly of simple oxides on GaN. A change of insulator within one group's values was 0.63 eV off, against 1.03 eV for predicting no change, but among the metal oxides alone it was hardly better than predicting no change. Barriers for electrons failed the same check (1.6 eV off, no better than no change), and oxynitrides, the interface's own dipole and the other properties are unchecked.", "properties": {"barrier for holes": {"bar": "missed, with an error in a change of 0.63 eV, where 0.5 was allowed and predicting no change gives 1.03", "least_change_taken_as_resolved": "0.65 eV"}}, "failed": {"barrier for electrons": "an error in a change of 1.63 eV, against a bar of 0.50 and 1.60 for predicting no change"}}, "known_limit": "Against 12 measured cases on GaN and SiC, ten of this method's conduction edges were within about 0.8 eV, as often high as low. MgO's was about 3 eV too low, and that of an oxide of Al and Ti 1.5 eV too high. So a change in the barrier for electrons between insulators was no better than predicting none. Where our DFT code holds a lanthanide's 4f shell in the core, it uses pslibrary's PAW files with an added f projector. That projector was set by agreement with VASP, so a repeat in VASP isn't wholly independent.", "caveats": ["The learned potential treated Er as Y. DFT has Er with its 4f shell in the core, so the edges leave out any 4f levels.", "By our own rule, a cell is partly crystallised if its cations' strongest Bragg peak is over half a perfect crystal's. Glassy ones have 0.15 to 0.4 of it, and some lie between.", "The hybrid's gaps of these glasses can miss those of real films by about 2 eV either way. Silica's is 9.9 eV against a measured 8.9 (Afanas'ev and Stesmans, 2000), and MgO's barriers on GaN are 2.3 eV for holes and 0.1 for electrons, against a measured 1.2 and 2.8 (Supardan and colleagues, 2019)."], "percent_of_stacks_with_a_gap": 100.0, "channel_gap_ev": 3.137, "values": {"electron_barrier_ev": -0.368, "hole_barrier_ev": 2.414, "insulator_gap_ev": 5.183}, "standard_errors_of_sampling": {"electron_barrier_ev": 0.122, "hole_barrier_ev": 0.135, "insulator_gap_ev": 0.131}, "partly_crystallised_but_counted_with_the_rest": {"stacks": "0 of 10", "cells_of_the_glass": "0 of 6"}, "definitions": "The barrier for holes is the channel's valence edge less the insulator's, and that for electrons is the insulator's conduction edge less the channel's. By our own rule, the glass's valence edge passes over one filled level for every 20 anions, which in oxides usually puts it 0.2 to 0.7 eV under the highest, and with nitrogen can put it further. Its conduction edge passes over up to as many empty levels that are spread over fewer than ten atoms.", "run_times": ["r²SCAN and HSE06 on the channel's crystal in our DFT code (8 atoms): 8 s on 16 vCPUs (Intel Xeon).", "melt, quench and vibrations of the glass with PET-MAD, 6 runs (96 atoms): 1,705 to 2,179 s each on 4 vCPUs (AMD EPYC).", "r²SCAN relaxation of the glass in our DFT code, 6 runs (96 atoms): 264 to 790 s each on 16 vCPUs (AMD EPYC).", "levels of the glass in our DFT code, once with HSE06 and twice with dielectric-dependent PBE0, 6 runs (96 atoms): 231 to 431 s each on 16 vCPUs (AMD EPYC).", "melt and quench of the insulator on the channel with PET-MAD, 10 runs (276 atoms): 1,157 to 3,729 s each on 16 vCPUs (AMD EPYC).", "r²SCAN relaxation of the stack in our DFT code, 10 runs (372 atoms): 240 to 647 s each on 16 vCPUs (AMD EPYC, Intel Xeon)."]}